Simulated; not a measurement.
{"formula": "La5Ru3Al2", "space_group": "I2_13", "property": "surface energy and work function", "of": {"face": "(2 1 1)", "terminations": ["2 La, with La at 0.28 Å beneath it as cut", "La, with La at 0.53 Å and LaAl at 0.77 Å beneath it as cut"]}, "method": {"name": "r²SCAN on a slab", "program": "dft", "known_error": "In our r²SCAN tests, work functions were 0.2 eV too low on average and up to 0.7 (37 faces of 16 crystals), and five elements' mean surface energies within 21% of measurement; compounds' are untested."}, "notes": ["The surface stress is rough: in our test on one face of a metal, it went from 0.8 to 1.9 N/m with the mesh and the thickness.", "The cut breaks 17.3 La–La (3.56 to 4.00 Å), 9.9 La–Al (3.23 to 3.39 Å), 9.1 La–Ru (2.80 to 3.40 Å) and 2.5 Ru–Al (2.63 Å) bonds per nm², for the two new faces together.", "The slab's two sides differ, so its energy and stress are their means, and any pair of numbers is in the order of the terminations.", "The slab is bare and stoichiometric. A learned potential (PET-OMat) chose its cut and starting positions, from which r²SCAN relaxed it, with its middle held. A reconstruction may have been missed, and no other thickness was tried."], "caution": "Some of these results are doubtful; see the notes after them.", "structure": {"cell": {"a": 9.952}, "sites": [["La", "8a", 0.1049, 0.1049, 0.1049], ["La", "12b", 0.4405, 0, 0.25], ["Ru", "12b", 0.8655, 0, 0.25], ["Al", "8a", 0.2924, 0.2924, 0.2924]], "relaxed_in": "r²SCAN", "starting_structure": "a calculated one from the Materials Project", "slab": {"atoms": 60, "thickness_A": 12.2, "surface_cell": {"a": 8.62, "b": 14.07, "gamma": 90.0}}}, "values": {"mean_surface_energy_J_per_m2": 0.98, "work_function_eV": [2.67, 2.8], "mean_tensile_surface_stress_averaged_over_directions_N_per_m": 0.9, "outer_atoms_move_out_from_slab_middle_A": [{"La": {"least": -0.09, "greatest": 0.15}}, {"La": 0.03}]}, "ground_state": {"method": "r²SCAN", "program": "dft", "energy_above_hull_meV_per_atom": 0, "magnetic_order": "none"}, "notes_on_the_results": {"notes": ["Relaxing moves La atoms by up to 1.3 Å, so the values are of a face that has rearranged, and may no longer end as it was cut.", "Another cut of this face gives 0.98 J/m², as the mean of its two sides."]}, "run_times": {"this_property": ["The learned potential PET-OMat, first guess at the structure, which DFT may not use (20 atoms): 9 s on 4 vCPUs (AMD EPYC).", "The learned potential PET-OMat, screening and relaxations of candidate slabs, 4 runs (at most 112 atoms): from 58 s (1 face) to 3.5 min (9 faces) on 16 vCPUs, summing to 8.4 min.", "r²SCAN relaxation in a fixed cell, 6 runs (cell with vacuum): from 3.9 min (40 atoms, 25 k-points, 7 steps) to 10 min (60 atoms, 15 k-points, 12 steps) on 16 vCPUs (AMD EPYC), summing to 35 min.", "r²SCAN single point, 10 runs: from 2.4 min (40 atoms, 49 k-points, cell with vacuum) to 5.0 min (40 atoms, 240 k-points) on 16 vCPUs (AMD EPYC), summing to 36 min.", "Together these used 21 vCPU-hours.", "These runs were for 6 cuts of its faces together."]}}